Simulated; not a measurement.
{"formula": "Ir2AgGa2", "space_group": "P4/mbm", "property": "orbital make-up of the electronic states", "method": {"name": "r²SCAN, with Löwdin's projections of the states", "program": "our DFT code", "known_error": "In our tests on 61 crystals, our DFT code and VASP agreed within 0.05 eV on a centre and 1 point on a share nine times in ten, but another choice of orbitals often changes a share by 10 to 60% of itself, and typically moves a centre by 0.1 eV, or by 0.3 for an early metal's d and 0.7 for a metal's p."}, "notes": ["Our DFT code projects the states on free atoms' orbitals, made orthogonal by Löwdin's method, and our own script averages over energy, so counts and shares are approximate.", "A shell's centre is the mean energy of the middle 80% of its filled states, over all its element's atoms, and its marks are the means around their 10% and 90% points. Its count includes its share of the bonds, so a formally empty shell has one too.", "Energies are from the Fermi level, and states are counted down to −12 eV, or −17 for Ga 4s and Ga 4p. A shell may have gaps between its marks, so its centre is a mean and needn't be a level. Weight in a distant band can pull a mark far out, and the centre too.", "Densities of states are of both spins, and are converged to about 5%, except beside narrow peaks and in dips. Those at the Fermi level are averaged over about 0.1 eV, so beside a steep edge they take in its tail.", "The rest of the states lies in shells that aren't named, such as most elements' outer s, or in no orbital, as between the atoms. Most metals' empty p shells aren't projected on, so their neighbours' counts and shares take in part of that weight.", "These states are calculated without spin–orbit coupling, which would split Ir 5d."], "values": {"filled_shells": {"Ir 5d": {"electrons_per_atom": 8.1, "centre_eV": -2.59, "lower_mark_eV": -5.4, "upper_mark_eV": -0.8}, "Ag 4d": {"electrons_per_atom": 9.8, "centre_eV": -4.54, "lower_mark_eV": -5.5, "upper_mark_eV": -2.7}, "Ga 4s": {"electrons_per_atom": 1.1, "centre_eV": -7.3, "lower_mark_eV": -9.8, "upper_mark_eV": -3.1}, "Ga 4p": {"electrons_per_atom": 2.2, "centre_eV": -4.1, "lower_mark_eV": -8.0, "upper_mark_eV": -0.9}}, "states_at_the_fermi_level_per_eV_per_atom": 0.39, "mean_states_per_eV_per_atom_in_ranges_from_the_fermi_level": {"−1.5 to 0 eV": 0.8, "−0.3 to 0 eV": 0.4, "0 to 0.3 eV": 0.34, "0 to 1.5 eV": 0.25}, "shares_at_the_fermi_level_percent": {"Ir 5d": 50, "Ga 4p": 30, "Ag 4d": 5, "Ga 4s": 4, "the rest": 11}, "states_at_the_fermi_level_per_eV_per_atom_of_its_element": {"Ir 5d": 0.49, "Ag 4d": 0.09, "Ga 4s": 0.036, "Ga 4p": 0.3}}, "structure": {"cell": {"a": 7.252, "c": 2.899}, "sites": [["Ir", "4g", 0.1431, 0.6431, 0], ["Ag", "2a", 0, 0, 0], ["Ga", "4h", 0.3458, 0.8458, 0.5]], "relaxed_in": "r²SCAN", "starting_structure": "a calculated one from the Alexandria database"}, "ground_state": {"method": "r²SCAN", "program": "our DFT code", "energy_above_hull_meV_per_atom": 82, "magnetic_order": "none"}, "notes_on_the_results": {"notes": ["Within 1.5 eV of the Fermi level the density of states, per eV and atom and averaged over about 0.1 eV, is highest (1.22) at −1.00 eV. Within 1.5 eV of the Fermi level it is lowest (0.20) at +1.25 eV."]}, "run_times": {"this_property": ["Our DFT code, r²SCAN single point with density of states (10 atoms, 300 k-points, 1,863-point k-mesh for the density of states): 19 s on 16 vCPUs (Intel Xeon)."]}}